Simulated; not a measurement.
{"formula": "Cd4TeSe3", "space_group": "Pmm2", "property": "self-trapping of a carrier as a small polaron", "of": {"carrier": "electron"}, "method": {"name": "r²SCAN+rVV10 supercell at one k-point, searched from several distortions in PBEsol, with the carrier's self-interaction avoided by taking its energy from an orbital of the distorted, neutral cell and its forces from a run with a twentieth of it", "program": "VASP 6.6.1, with our DFT code for the permittivities", "known_error": "In 34 cases in oxides and halides, of which only three were free holes, it agreed with measurement on whether a carrier traps itself."}, "notes": ["A starting distortion around a single atom was calculated for Cd, and for no other element.", "Only a few of the crystal's bonds and sites were distorted, so a trap elsewhere isn't ruled out.", "The values leave out spin–orbit coupling.", "The remaining notes are on the crystal's structure and ground state.", "Without spin–orbit coupling, a narrow gap in r²SCAN+rVV10 of a compound of Sb, Te, Hg or Tl can be too wide as well as too narrow.", "With spin–orbit coupling a gap in r²SCAN+rVV10 is usually too narrow, so it needn't be nearer the real one than the gap without."], "values": {"trapping_energy_eV": 0.0}, "structure": {"cell": {"a": 4.391, "b": 8.786, "c": 6.187}, "sites": [["Cd", "1a", 0, 0, 0], ["Cd", "1b", 0, 0.5, 0.038], ["Cd", "2h", 0.5, 0.2616, 0.5377], ["Te", "1c", 0.5, 0, 0.2792], ["Se", "1d", 0.5, 0.5, 0.278], ["Se", "2g", 0, 0.2585, 0.7789]], "relaxed_in": "r²SCAN+rVV10", "starting_structure": "a calculated one from the Materials Project"}, "ground_state": {"method": "r²SCAN+rVV10", "program": "our DFT code", "energy_above_hull_meV_per_atom": 8, "magnetic_order": "none"}, "notes_on_the_results": {"notes": ["The supercell has 48 atoms, and its images lie 10.7 Å apart. In that cell, at one mean-value k-point, away from Γ, VASP relaxed four starting distortions with PBEsol, in which none bound the electron, and then the likeliest of them with r²SCAN+rVV10. In r²SCAN+rVV10, at that k-point, the undistorted cell's lowest empty orbital is 47% on Se, 40% on Cd and 13% on Te, counting only what lies within spheres about the atoms, which would miss much of it if it is s-like.", "No self-trapped electron was found. From the likeliest starting structure it spread too far to count as localised in both functionals, even when the forces that it exerts on the atoms were artificially increased. So the trapping energy is given as 0. A large polaron, wider than the cell, isn't ruled out."]}, "run_times": {"this_property": ["Our DFT code, r²SCAN single point, 2 runs (8 atoms): 9 s (54 k-points) and 18 s (144 k-points) on 4 vCPUs (Intel Xeon 6975P-C).", "Our DFT code, r²SCAN single point with band energies, 2 runs (8 atoms, 96 k-points): 12 s (bands at 4 k-points) and 19 s (bands at 126 k-points) on 4 vCPUs.", "Our DFT code, r²SCAN DFPT Γ-point phonons, permittivity and Born charges with their ground state (8 atoms, 96 k-points, 350-point k-mesh for the density and further k-points of its own for the field's response): 2.7 min on 16 vCPUs (Intel Xeon)."]}}